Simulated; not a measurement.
{"material": "amorphous Hf₄₇Si₂₄La₁₇Y₁₂ oxynitride with 12% N", "family": "amorphous high-κ oxides", "design": {"base": "Hf", "second": "La", "second_percent": 17, "third": "Si", "third_percent": 24, "fourth": "Y", "fourth_percent": 12, "nitrogen": 12}, "nominal_atomic_percent": {"Hf": 17.09, "La": 6.18, "N": 7.64, "O": 56.0, "Si": 8.73, "Y": 4.36}, "method": "One cell of this glass, which learned potentials quenched from the melt and DFT then relaxed. One cell's values scatter about the glass's. Springs kept the hot anions from pairing. So fast a quench leaves more disorder than a real glass has, and the composition may really crystallise or unmix. VASP then calculated the cells in r²SCAN+rVV10 at one k-point, without spin. A cell counts as relaxed if no force is over 0.15 eV/Å. A learned potential proposes how the ions follow a strain or a field, and directions in which it slides are pinned. That can leave one cell's modulus a fifth too high. The moduli are Voigt's averages, an upper bound. Neighbours are counted within 1.32 times the cation's usual distance to its three nearest anions, and their means are over the cations. The mean bond length averages each kind of bond's median. The formation energy is from the elements' crystals and molecules, whose runs had their own cutoff and k-meshes, with no correction. The electrons' responses are plain r²SCAN's. The spectrum is of independent electrons on a finer mesh, with the empty bands raised by HSE06's shift. Tauc's line is fitted where α is 30,000 to 200,000 per cm, and no gap is given where it ends well below the cells' lowest transitions. The index is at 633 nm, from ε∞ in a finite field, with that spectrum's dispersion.", "check_against_measurements": {"summary": "Against measurements on dense films and bulk glasses of oxides and oxynitrides, this method's mean error, and its root-mean-square error in a change, were: density 1% low and 5% (45 cases); Young's modulus 18% low and 21% (29 cases); index 1% high and 3% (34 cases); dielectric constant κ 3% low and 37% (76 cases); Tauc gap 13% low and 23% (31 cases, and 1 with no value). Over amorphous materials of all sorts, they were 1% high and 2% for 50 bond lengths, and 1% high and 13% for 53 coordination numbers. No formation energy or thermal conductivity was compared.", "properties": {"density": {"bar": "met", "least_change_taken_as_resolved": "12%"}, "Young's modulus": {"bar": "missed, with an error in a change of 21% (23% among films), against a bar of 11% and 64% for predicting no change", "least_change_taken_as_resolved": "26%"}, "refractive index": {"bar": "missed, with an error in a change of 4.1% among films, against a bar of 3.5% and 19% for predicting no change", "least_change_taken_as_resolved": "7%"}, "dielectric constant κ": {"bar": "missed, with an error in a change of 37% (45% among films), against a bar of 15% and 90% for predicting no change", "least_change_taken_as_resolved": "57%"}, "Tauc gap": {"bar": "missed, with an error in a change of 23%, against a bar of 9% and 39% for predicting no change", "least_change_taken_as_resolved": "26%"}, "mean bond length": {"bar": "missed, with an error in a change of 2.7% among films, against a bar of 2% and 22% for predicting no change", "least_change_taken_as_resolved": "4%"}, "mean coordination number": {"bar": "missed, with an error in a change of 13% (15% among films), against a bar of 10% and 69% for predicting no change", "least_change_taken_as_resolved": "17%"}}}, "atoms_in_the_cell": {"Hf": 17, "La": 6, "N": 8, "O": 55, "Si": 9, "Y": 4}, "density_g_per_cm3": 6.935, "youngs_modulus_gpa": 120.45, "mean_coordination": 5.694, "mean_bond_length_angstrom": 2.133, "formation_energy_ev_per_atom": -3.31, "bulk_modulus_gpa": 107.413, "shear_modulus_gpa": 45.864, "failures": [], "structure_from_the_learned_potential": {"cubic_cell_side_angstrom": 10.966, "positions_angstrom": {"Hf": [[10.23, 5.591, 0.108], [1.405, 4.795, 8.626], [2.227, 4.602, 1.087], [7.641, 8.789, 5.542], [7.118, 4.539, 0.269], [10.814, 2.423, 2.1], [2.937, 7.313, 2.465], [4.916, 4.805, 8.376], [3.772, 10.134, 0.728], [9.544, 2.37, 9.654], [8.597, 4.72, 3.648], [5.472, 6.539, 5.374], [3.567, 2.018, 2.924], [5.194, 7.191, 0.419], [8.739, 7.565, 2.2], [5.46, 4.314, 3.083], [1.476, 1.406, 9.912]], "La": [[5.218, 9.397, 8.001], [6.176, 1.221, 5.34], [7.107, 1.107, 1.604], [10.954, 9.876, 0.545], [9.865, 10.111, 7.686], [2.005, 7.924, 9.53]], "N": [[10.773, 1.48, 0.252], [2.654, 3.088, 10.412], [3.442, 6.334, 0.823], [4.736, 8.513, 2.107], [9.111, 1.105, 3.291], [2.24, 10.669, 10.513], [10.181, 3.456, 3.911], [7.943, 3.006, 5.34]], "O": [[7.284, 3.646, 2.311], [4.553, 3.03, 7.504], [5.999, 10.33, 0.189], [10.213, 7.475, 0.791], [2.328, 1.115, 4.73], [0.537, 6.434, 8.075], [9.441, 9.469, 2.445], [5.28, 8.605, 4.914], [7.351, 8.129, 0.734], [4.391, 1.386, 0.966], [8.72, 5.54, 1.661], [7.138, 10.342, 6.561], [9.36, 6.599, 3.994], [6.421, 7.568, 6.865], [8.943, 7.971, 6.865], [10.88, 1.25, 8.458], [6.737, 5.311, 4.449], [10.105, 1.283, 5.782], [9.145, 5.123, 6.739], [4.272, 5.563, 6.509], [2.075, 8.762, 1.393], [6.782, 4.753, 7.397], [7.178, 8.091, 3.54], [8.523, 5.395, 10.022], [4.566, 1.293, 9.455], [1.777, 7.015, 5.4], [3.943, 3.415, 4.395], [4.257, 8.631, 10.181], [6.011, 5.66, 1.541], [5.616, 2.094, 3.251], [2.457, 9.35, 4.657], [3.089, 8.574, 7.249], [2.433, 1.449, 7.962], [8.415, 2.753, 8.009], [1.854, 5.599, 2.876], [8.551, 10.52, 10.863], [6.287, 10.517, 3.477], [4.004, 3.762, 1.793], [1.759, 2.634, 2.355], [1.208, 5.789, 10.571], [10.714, 3.924, 9.499], [1.421, 4.066, 6.693], [5.992, 6.071, 9.726], [3.084, 10.94, 2.659], [0.478, 10.736, 3.397], [4.647, 0.468, 6.954], [0.561, 8.977, 6.484], [4.277, 6.122, 3.805], [9.317, 9.775, 4.96], [7.285, 8.826, 9.2], [0.049, 4.204, 1.272], [5.41, 3.581, 10.331], [3.197, 5.653, 8.848], [10.925, 9.107, 9.353], [8.059, 2.734, 0.015]], "Si": [[4.046, 1.579, 7.946], [2.033, 8.505, 6.026], [9.321, 2.185, 4.675], [4.227, 2.447, 10.641], [9.786, 10.532, 3.625], [8.1, 3.861, 6.86], [7.333, 9.473, 10.7], [5.749, 8.985, 3.359], [2.044, 10.709, 3.899]], "Y": [[10.562, 6.727, 6.085], [2.594, 5.002, 4.955], [7.827, 6.649, 8.336], [1.045, 1.971, 6.396]]}}, "structure_relaxed_by_dft": {"cubic_cell_side_angstrom": 10.94, "positions_angstrom": {"Hf": [[10.218, 5.591, 0.116], [1.399, 4.775, 8.612], [2.229, 4.591, 1.094], [7.592, 8.771, 5.517], [7.13, 4.54, 0.277], [10.788, 2.432, 2.106], [2.913, 7.313, 2.467], [4.906, 4.776, 8.367], [3.78, 10.118, 0.712], [9.518, 2.353, 9.638], [8.58, 4.703, 3.661], [5.454, 6.5, 5.38], [3.566, 2.016, 2.904], [5.19, 7.165, 0.406], [8.734, 7.543, 2.209], [5.445, 4.317, 3.074], [1.482, 1.395, 9.876]], "La": [[5.201, 9.373, 7.985], [6.161, 1.244, 5.351], [7.102, 1.107, 1.61], [10.928, 9.855, 0.555], [9.806, 10.086, 7.664], [2.004, 7.893, 9.526]], "N": [[10.772, 1.471, 0.266], [2.662, 3.094, 10.356], [3.425, 6.335, 0.824], [4.72, 8.494, 2.089], [9.094, 1.116, 3.292], [2.244, 10.632, 10.454], [10.195, 3.452, 3.96], [7.921, 3.016, 5.329]], "O": [[7.28, 3.638, 2.322], [4.58, 3.002, 7.468], [5.99, 10.308, 0.203], [10.237, 7.461, 0.837], [2.299, 1.116, 4.706], [0.51, 6.415, 8.072], [9.362, 9.477, 2.409], [5.273, 8.574, 4.903], [7.349, 8.109, 0.728], [4.388, 1.372, 0.958], [8.691, 5.525, 1.654], [7.13, 10.333, 6.558], [9.354, 6.582, 3.989], [6.399, 7.555, 6.852], [8.909, 7.955, 6.839], [10.842, 1.245, 8.442], [6.726, 5.292, 4.441], [10.031, 1.248, 5.804], [9.127, 5.111, 6.721], [4.239, 5.525, 6.499], [2.068, 8.761, 1.365], [6.752, 4.773, 7.359], [7.158, 8.049, 3.522], [8.514, 5.407, 9.997], [4.55, 1.27, 9.422], [1.76, 7.0, 5.386], [3.935, 3.421, 4.367], [4.259, 8.616, 10.14], [5.999, 5.65, 1.538], [5.61, 2.086, 3.255], [2.475, 9.318, 4.628], [3.093, 8.535, 7.229], [2.415, 1.462, 7.92], [8.361, 2.764, 8.012], [1.844, 5.59, 2.869], [8.53, 10.531, 10.803], [6.298, 10.48, 3.482], [4.017, 3.739, 1.761], [1.764, 2.65, 2.335], [1.221, 5.754, 10.545], [10.681, 3.911, 9.498], [1.408, 4.051, 6.686], [5.982, 6.044, 9.704], [3.072, 10.916, 2.632], [0.471, 10.668, 3.375], [4.607, 0.44, 6.915], [0.574, 9.007, 6.462], [4.264, 6.112, 3.8], [9.285, 9.724, 4.935], [7.272, 8.806, 9.174], [0.042, 4.207, 1.287], [5.432, 3.551, 10.305], [3.192, 5.638, 8.822], [10.864, 9.075, 9.346], [8.078, 2.742, 0.056]], "Si": [[4.029, 1.566, 7.908], [2.032, 8.492, 6.008], [9.299, 2.18, 4.682], [4.23, 2.438, 10.611], [9.745, 10.508, 3.61], [8.067, 3.863, 6.844], [7.327, 9.456, 10.675], [5.735, 8.954, 3.345], [2.038, 10.68, 3.875]], "Y": [[10.528, 6.715, 6.068], [2.57, 4.978, 4.959], [7.819, 6.648, 8.319], [1.005, 1.964, 6.371]]}}, "run_times": ["melt and quench on the learned potential PET-MAD-S 1.6 (with VASP's single points, to correct its pressure), 6 runs (99 atoms): 7,010 to 11,855 s each on 4 vCPUs (AMD EPYC).", "r²SCAN+rVV10 relaxation in VASP, 6 runs (99 atoms): 766 to 2,687 s each on 16 vCPUs (AMD EPYC).", "r²SCAN response to a field in VASP, 4 runs (99 atoms): 1,599 to 3,975 s each on 16 vCPUs (AMD EPYC, Intel Xeon).", "r²SCAN response to a field in VASP (again, by damped steps, as the Born charges had missed their sum rule) (99 atoms): 2,317 s on 16 vCPUs (Intel Xeon).", "r²SCAN+rVV10 force constants in VASP, 4 runs (99 atoms): 771 to 2,150 s each on 16 vCPUs (AMD EPYC, Intel Xeon).", "r²SCAN+rVV10 elastic constants in VASP, 6 runs (99 atoms): 1,446 to 3,716 s each on 16 vCPUs (AMD EPYC, Intel Xeon).", "HSE06 levels in VASP, 4 runs (99 atoms): 295 to 410 s each on 16 vCPUs (AMD EPYC, Intel Xeon).", "r²SCAN optical spectrum in VASP, 4 runs (99 atoms): 1,001 to 2,058 s each on 16 vCPUs (AMD EPYC, Intel Xeon)."]}